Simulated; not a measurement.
{"formula": "Li2NiNpO6", "space_group": "P1", "property": "Mössbauer parameters", "of": {"nucleus": "237Np"}, "method": {"name": "r²SCAN", "program": "dft", "known_error": "In our tests its isomer shifts missed 6 measured ones by 6 mm/s on average, of a range of 92."}, "notes": ["The parameters are for atoms at rest. They are calculated with harder PAW data than usual. Velocities are for the γ ray of 59.54 keV. They are calculated without the U, on the structure and in the magnetic order that r²SCAN+U gave. The coupling is eQVzz, for the ground level's tabulated quadrupole moment Q of +3886 mb (Stone, IAEA, INDC(NDS)-0833, 2021).", "The isomer shift is against NpAl₂, from the density at the nucleus by a straight line that is fitted to the measured shifts of 6 sites. So few sites, of which only one is in a metal, make the known error itself unsure. The one of Np(VI) was missed by 16 mm/s when it was left out of the fit. We haven't compared this nucleus's calculated couplings with measured ones.", "Spin–orbit coupling is left out, which can move the gradients at and beside Np. In our tests it moved some heavy elements' by next to nothing, and Bi's in Bi₂Se₃ by over half.", "The gradients are those of the magnetic state, whose order, uneven filling of the orbitals or slight distortion can give a site a gradient or an asymmetry that the structure's symmetry forbids.", "The remaining notes are on the crystal's structure and ground state.", "In our tests on oxides, the gap in r²SCAN with a U missed measured ones by 0.5 eV on average, and was about as often too wide as too narrow.", "r²SCAN+U can choose the wrong magnetic order, or give one to a crystal that really has none."], "caution": "The crystal's structure or ground state is in some doubt; see the notes after the results.", "values": {"sites": {"Np": {"isomer_shift_mm_per_s": -82, "quadrupole_coupling_mm_per_s": null}}}, "structure": {"cell": {"a": 5.084, "b": 5.11, "c": 5.395, "alpha": 61.63, "beta": 89.44, "gamma": 62.06}, "sites": [["Li", "1a", 0, 0, 0], ["Li", "1a", 0.4445, 0.0345, 0.4801], ["Ni", "1a", 0.2561, 0.4427, 0.8563], ["Np", "1a", 0.754, 0.4467, 0.3553], ["O", "1a", 0.0395, 0.2901, 0.1174], ["O", "1a", 0.1372, 0.3031, 0.6336], ["O", "1a", 0.3725, 0.5517, 0.1074], ["O", "1a", 0.4995, 0.5726, 0.6192], ["O", "1a", 0.6566, 0.9188, 0.1308], ["O", "1a", 0.8536, 0.9749, 0.6048]], "relaxed_in": "r²SCAN+U (U = 2.4 eV on Ni and 1 eV on Np)", "starting_structure": "a calculated one from the Alexandria database"}, "ground_state": {"method": "r²SCAN+U", "program": "dft", "energy_above_hull_meV_per_atom": 140, "magnetic_order": "ferromagnetic"}, "notes_on_the_results": {"notes": ["At Np the calculation gives a quadrupole coupling eQVzz of +98.73 mm/s, from Vzz = +50.5 towards a neighbouring O and η = 0.31, with Vzz in 10²¹ V/m².", "No quadrupole coupling is given as a value, since the f shell may be partly filled, and this calculation can't be relied on for which of its orbitals are filled.", "No hyperfine field is given, since at Np it usually comes mostly from the 5f electrons' orbital moment, which needs spin–orbit coupling.", "The remaining notes are on the crystal's structure and ground state.", "The electrons with a U may settle in several states, and this is the lowest that a search found in this cell."]}, "run_times": {"this_property": ["r²SCAN single point (10 atoms, 100 k-points, spin-polarised): 33 s on 4 vCPUs (AMD EPYC).", "r²SCAN single point (10 atoms, 392 k-points, spin-polarised): 61 s on 16 vCPUs (Intel Xeon).", "r²SCAN single point with electric field gradients (10 atoms, 392 k-points, spin-polarised, 800 eV cutoff): 74 s on 16 vCPUs (Intel Xeon).", "Together these used 38 vCPU-minutes."]}}